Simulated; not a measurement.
{"formula": "Y2W2O7", "space_group": "C2/m", "property": "surface energy and band edges", "of": {"face": "(1 1 0)", "terminations": ["3 O, with YW3 at 0.52 Å, 3 O at 1.08 Å, 2 O at 2.50 Å and O at 2.61 Å beneath it as cut", "2 O, with O at 0.17 Å beneath it as cut"]}, "method": {"name": "r²SCAN+U (U = 3 eV on W) on a slab", "program": "dft"}, "notes": ["The cut breaks 8.7 Y–O (2.24 to 2.48 Å) and 6.5 W–O (1.98 to 2.13 Å) bonds per nm², for the two new faces together.", "The slab's two sides differ, so its energy and stress are their means, and any pair of numbers is in the order of the terminations.", "With a U, the d or f electrons at a face may have several states, and no other was sought.", "The slab is bare and stoichiometric. A learned potential (PET-OMat) chose its cut.", "The values leave out spin–orbit coupling.", "The remaining notes are on the crystal's structure and ground state.", "The gap in r²SCAN+U may be too narrow, but a U on Mo or W can also open a gap in a crystal that is really a metal.", "The magnetic orders were compared without spin–orbit coupling, which is strong on W, and can change which is lowest.", "r²SCAN+U can choose the wrong magnetic order, or give one to a crystal that really has none."], "caution": "Some of these results are doubtful; see the notes after them.", "structure": {"cell": {"a": 12.416, "b": 7.274, "c": 7.307, "beta": 123.97}, "sites": [["Y", "2a", 0, 0, 0], ["Y", "2c", 0, 0, 0.5], ["Y", "4e", 0.25, 0.25, 0], ["W", "2b", 0, 0.5, 0], ["W", "2d", 0, 0.5, 0.5], ["W", "4f", 0.25, 0.25, 0.5], ["O", "4i", 0.1243, 0, 0.8749], ["O", "4i", 0.1628, 0, 0.3929], ["O", "4i", 0.4094, 0, 0.1522], ["O", "8j", 0.1199, 0.2929, 0.1621], ["O", "8j", 0.1309, 0.2753, 0.6039]], "relaxed_in": "r²SCAN+U (U = 3 eV on W)", "starting_structure": "a calculated one from the Alexandria database", "slab": {"atoms": 132, "thickness_A": 17.8, "surface_cell": {"a": 7.38, "b": 12.48, "gamma": 91.0}}}, "values": {"mean_surface_energy_J_per_m2": null, "ionisation_energy_eV": null, "electron_affinity_eV": null}, "ground_state": {"method": "r²SCAN+U", "program": "dft", "energy_above_hull_meV_per_atom": 52, "magnetic_order": "antiferromagnetic", "kind_of_order_is_decided_in_this_method": false}, "notes_on_the_results": {"notes": ["Those differ slightly, which adds to the error of any difference between the runs, and can by itself fail a check.", "As cut, the slab has an electric field inside, from a polar cut or from charge that passes between its sides, and it wasn't relaxed. Another termination of this face needn't have one. Such a field tilts a slab's levels, and makes its energy depend on its thickness. So its figures are unreliable, and none is given as a value.", "The remaining notes are on the crystal's structure and ground state.", "Another structure of this formula, one from the Materials Project in space group I4_1/a, lies 5 meV per atom below the crystal.", "The lowest calculated mixture of competing phases rests on the fitted energy of W, with which that metal's compounds are usually off by 0.1 eV for each of its atoms, and seldom by over 0.3. Alloys and other metal-rich compounds of W are left out in r²SCAN+U, and one of them might lower the mixture.", "The magnetic order is undecided, since the lowest states are too close to rank with confidence.", "In its magnetic order, a distortion shifts atoms by up to 0.05 Å, which is averaged out in the structure that is given.", "The ground state's band edges weren't searched for again with spin–orbit coupling, so its gap with that may be too wide."], "on_the_method": {"known_error": "None applies, since it gives no value."}}, "run_times": {"this_property": ["The learned potential PET-OMat, first guess at the structure, which DFT may not use (44 atoms): 8 s on 4 vCPUs (AMD EPYC).", "The learned potential PET-OMat, screening and relaxations of candidate slabs, 6 runs: from 12 s (at most 96 atoms) to 7.7 min (at most 96 atoms, 7 faces) on 16 vCPUs, summing to 27 min.", "r²SCAN+U single point, 11 runs (spin-polarised): from 23 s (44 atoms, 3×3×3 k-mesh) to 17 min (132 atoms, 6 k-points, cell with vacuum) on 16 vCPUs, summing to 59 min.", "r²SCAN+U relaxation in a fixed cell, 5 runs (spin-polarised): from 1.9 min (44 atoms, 28 k-points, 7 steps) to 22 min (88 atoms, 6 k-points, cell with vacuum, 19 steps) on 16 vCPUs (Intel Xeon), summing to 55 min.", "r²SCAN+U single point, 3 runs (132 atoms, spin-polarised, cell with vacuum): from 22 min (6 k-points) to 3.5 h (40 k-points) on 32 vCPUs (Intel Xeon), summing to 4.4 h.", "r²SCAN+U single point (88 atoms, 9 k-points, spin-polarised, cell with vacuum): 34 min on 16 vCPUs (Intel Xeon).", "r²SCAN+U single point, with its SCF unconverged, 2 runs (132 atoms, 6 k-points, spin-polarised, cell with vacuum): 48 to 72 min each on 32 vCPUs (Intel Xeon).", "r²SCAN+U single point, out of memory (132 atoms, 6 k-points, spin-polarised, cell with vacuum): 12 s on 32 vCPUs (Intel Xeon).", "r²SCAN+U single point with band energies (44 atoms, 15 k-points, bands at 1 k-point, spin-polarised): 30 s on 16 vCPUs (Intel Xeon).", "HSE06 single point with band energies, 2 runs (44 atoms, 15 k-points, bands at 2 k-points, spin-polarised): 64 s to 2.8 min each on 32 vCPUs.", "PBEsol+U single point, 2 runs (44 atoms, 4 k-points, spin-polarised): 17 to 34 s each on 4 vCPUs (Intel Xeon 6975P-C).", "PBEsol+U search for the lowest filling of the orbitals (44 atoms, 4 k-points, spin-polarised, light settings): 4.2 min on 4 vCPUs (Intel Xeon 6975P-C).", "Together these used 255 vCPU-hours.", "These runs were for 7 cuts of its faces together."]}}